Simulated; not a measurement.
{"material": "amorphous Sn₇₈In₂₂ oxide", "family": "amorphous oxide semiconductors", "design": {"base": "Sn", "second": "In", "second_percent": 22, "third": null, "third_percent": 0, "fourth": null, "fourth_percent": 0}, "nominal_atomic_percent": {"In": 7.61, "O": 65.4, "Sn": 26.99}, "method": "The learned potential PET-MAD-S 1.6 cooled 6 melts of about 103 atoms (starting temperature 3400 to 3800 K) at 74 to 230 K/ps, with its pressure corrected to DFT's, to 45% of their starting temperature, and then to 300 K in a few ps. r²SCAN+rVV10 then relaxed each glass's atoms and volume at 0 K. Springs kept the hot anions from pairing. So fast a quench leaves more disorder than a real glass has, and the composition may really crystallise or unmix. VASP then calculated the cells in r²SCAN+rVV10 at one k-point, without spin. A cell counts as relaxed if no force is over 0.15 eV/Å. A learned potential proposes how the ions follow a strain or a field, and directions in which it slides are pinned. That can leave one cell's modulus a fifth too high. The moduli are Voigt's averages, an upper bound. Neighbours are counted within 1.32 times the cation's usual distance to its three nearest anions, and their means are over the cations. The mean bond length averages each kind of bond's median. The formation energy is from the elements' crystals and molecules, whose runs had their own cutoff and k-meshes, with no correction. The electrons' responses are plain r²SCAN's. ε∞ is from our DFT code, by perturbation theory on a 3×3×3 mesh, with the cells as VASP had relaxed them. The ions' part of κ is VASP's, with Born charges from a finite field at one k-point. The spectrum is VASP's, of independent electrons on a 3×3×3 mesh, with the empty bands raised by HSE06's shift. Tauc's line is fitted where α is 30,000 to 200,000 per cm, and no gap is given where it ends well below the cells' lowest transitions. The index is at 633 nm, from our DFT code's ε∞, with that spectrum's dispersion.", "check_against_measurements": {"summary": "Against measurements on dense films and bulk glasses of oxides and oxynitrides, this method's mean error, and its root-mean-square error in a change, were: density 1% low and 5% (45 cases); Young's modulus 18% low and 21% (29 cases); index 1% high and 3% (34 cases); dielectric constant κ 3% low and 37% (76 cases); Tauc gap 13% low and 23% (31 cases, and 1 with no value). Over amorphous materials of all sorts, they were 1% high and 2% for 50 bond lengths, and 1% high and 13% for 53 coordination numbers. No formation energy or thermal conductivity was compared. Those cases had ε∞ from VASP's finite field at one k-point, so the index and κ with our DFT code's ε∞ haven't been compared with measurements.", "properties": {"density": {"bar": "met", "least_change_taken_as_resolved": "12%"}, "Young's modulus": {"bar": "missed, with an error in a change of 21% (23% among films), against a bar of 11% and 64% for predicting no change", "least_change_taken_as_resolved": "26%"}, "refractive index": {"bar": "missed, with an error in a change of 4.1% among films, against a bar of 3.5% and 19% for predicting no change", "least_change_taken_as_resolved": "7%"}, "dielectric constant κ": {"bar": "missed, with an error in a change of 37% (45% among films), against a bar of 15% and 90% for predicting no change", "least_change_taken_as_resolved": "57%"}, "mean bond length": {"bar": "missed, with an error in a change of 2.7% among films, against a bar of 2% and 22% for predicting no change", "least_change_taken_as_resolved": "4%"}, "mean coordination number": {"bar": "missed, with an error in a change of 13% (15% among films), against a bar of 10% and 69% for predicting no change", "least_change_taken_as_resolved": "17%"}}}, "density_g_per_cm3": {"mean": 6.495, "standard_error": 0.02, "cells": 6}, "youngs_modulus_gpa": {"mean": 116.445, "standard_error": 8.819, "cells": 4}, "refractive_index": {"mean": 2.13, "standard_error": 0.005, "cells": 4}, "static_dielectric_constant": {"mean": 15.387, "standard_error": 0.582, "cells": 4}, "mean_coordination": {"mean": 5.794, "standard_error": 0.022, "cells": 6}, "mean_bond_length_angstrom": {"mean": 2.085, "standard_error": 0.001, "cells": 6}, "formation_energy_ev_per_atom": {"mean": -1.734, "standard_error": 0.005, "cells": 6}, "reuss_lower_bound_on_youngs_modulus_gpa": 106.857, "neighbours": {"In": {"O": {"number": 5.958, "median_distance_angstrom": 2.167}}, "O": {"In": {"number": 0.708, "median_distance_angstrom": 2.167}, "Sn": {"number": 2.361, "median_distance_angstrom": 2.061}}, "Sn": {"O": {"number": 5.747, "median_distance_angstrom": 2.061}}}, "notes_on_the_results": {"remarks": ["1 of the 6 melts showed Bragg peaks at first, and ended amorphous only when cooled again, faster.", "Cell 3 gave no elastic constants. They came out unstable, which this method's noise can cause.", "Cell 6 gave no elastic constants. They came out unstable, which this method's noise can cause.", "HSE06's highest filled and lowest empty levels at Γ, which may be a defect's, lie 2.22, 1.89, 2.36, 1.88 eV apart in the cells. It puts the six levels on each side of the gap 1.11 eV further apart, on average, than r²SCAN does.", "No Tauc gap is given, since the fitted line ends below the cells' lowest transitions.", "The cells' own indices are 2.135, 2.139, 2.129, 2.117, and those cells' mean density is 6.475 g/cm³."]}, "run_times": ["melt and quench on the learned potential PET-MAD-S 1.6, 3 runs (101 to 104 atoms): 3,226 to 4,883 s each on 16 vCPUs (AMD EPYC, Intel Xeon).", "r²SCAN response to a field in our DFT code, 4 runs (101 to 104 atoms): 29 to 31 s each on one H100."]}